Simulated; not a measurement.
{"fragment": "cyclo[CH2CH2CH2CH2CH2CH2CHCH]", "formula": "C8H14", "face": "Cu(111)", "about": "Part of a network of reactions for the thermal atomic layer deposition of Cu on itself. The slab was cut from the crystal at rev-vdW-DF2's lattice (a = 3.608 Å), and is 6.2 Å thick, with its lowest 50% of atoms held. In rev-vdW-DF2's tests of this slab with Cl, CO and an adatom, a finer k-mesh than the energies' moved an energy of adsorption by up to 0.02 eV (1.4%), a wider cell (where the site was the same) by 0.03 eV (2.2%), and more held layers by 0.04 eV (3.0%), where the percentages are of those energies' mean size.", "method": "Plane-wave PAW DFT. rev-vdW-DF2 made the structures and vibrations, from starts that learned potentials proposed, and r²SCAN+rVV10, optB88-vdW and RPBE are single points on those structures. optB88-vdW is close kin to rev-vdW-DF2, so their agreement shows little, and RPBE has no dispersion, so it binds large fragments too weakly. A star marks what is adsorbed. Each fragment is alone in its cell on a clean face, where a film that grows is crowded and rough. Energies are electronic, with no zero-point energy unless they say so. The slab is Cu64, with its lowest 32 atoms held, in a cell of 0.90 nm² by 25 Å, with a dipole correction. Its k-mesh is 2×2 shifted for structures and 4×4 shifted for energies, which are extrapolated from a Gaussian smearing of 0.2 eV. Each energy had a search for lower electronic states. rev-vdW-DF2's also tested for a magnet, and the other methods have spin only where it found one. Free molecules and solids were relaxed in rev-vdW-DF2 too, in cells and meshes of their own, and each method has one cutoff for them and the slab. Atoms count as bonded within 1.22 times the sum of their covalent radii plus 0.1 Å, and hollows of different stacking aren't told apart. Wavenumbers are with the slab held still, so by the reduced mass the stretch of a bond to one of its atoms is too low, by up to about half where that atom is much the lighter.", "search": "The learned potential PET-MAD relaxed 112 starts, which were made by docking it at random sites. It then tried 96 changes to the lowest. Another learned potential relaxed 144 more starts. DFT relaxed 5 of the proposed structures.", "known_errors": ["Against 9 binding energies of H, O and small molecules on Ru, Rh and Ir, derived from measurements, the mean absolute error was 0.33 eV (29% of the mean size) in rev-vdW-DF2, 0.49 (43%) in r²SCAN+rVV10, 0.33 (29%) in optB88-vdW and 0.29 (25%) in RPBE. In rev-vdW-DF2, all of them were too strong. RPBE's error is mostly that of NH₃ and two alkanes, which it binds too weakly or not at all. In rev-vdW-DF2, 7 differences between them of over 0.2 eV (0.61 on average) were 25% off, and 100% had the right sign. So rev-vdW-DF2 missed our pass mark (0.2 eV and 25%, with differences under 50% off and 85% right in sign). Trends between faces are barely tested. No measured case had a halogen, a precursor or a large ligand, or was on Mo or a compound.", "A random 75 early fragments were searched again, about three times as hard and from another seed. In rev-vdW-DF2 that found a state over 0.1 eV lower (3% of a mean formation energy) in 6 of them, by at most 0.8 eV. The larger ones among them had had about 50 to 65 starts on PET-MAD, where later ones have 112."], "adsorption_energy_eV": {"reaction": "cyclo[CH2CH2CH2CH2CH2CH2CHCH](g) → cyclo[CH2CH2CH2CH2CH2CH2CHCH]*", "rev-vdW-DF2": -0.81, "r²SCAN+rVV10": -1.09, "optB88-vdW": -0.9, "RPBE": 0.32, "range": "1.41 eV, 181% of their mean size (0.28 eV without RPBE)", "signs": "differ, but only by RPBE's"}, "formation_energy_eV": {"reaction": "8 CH4(g) → cyclo[CH2CH2CH2CH2CH2CH2CHCH]* + 9 H2(g)", "rev-vdW-DF2": 6.05, "r²SCAN+rVV10": 6.64, "optB88-vdW": 5.92, "RPBE": 8.39, "range": "2.47 eV, 37% of their mean size (0.72 eV without RPBE)", "signs": "agree"}, "desorption": {"about": "Whole, by detailed balance with an ideal gas, assuming that every collision sticks with no barrier, on 15 sites a nm². It may react sooner. The adsorbate's atoms vibrate harmonically on a rigid slab, with imaginary modes and those under 50 cm⁻¹ raised to that, which understates the entropy of what is loosely bound.", "°C": [200, 300, 400], "rev-vdW-DF2_zero_point_change_on_adsorbing_eV": 0.01, "free_energy_of_adsorption_at_10_Pa_eV": {"rev-vdW-DF2": [0.49, 0.76, 1.02], "r²SCAN+rVV10": [0.21, 0.48, 0.74], "optB88-vdW": [0.4, 0.67, 0.93]}, "log10_rate_constant_per_s": {"rev-vdW-DF2": [9.1, 10.5, 11.4], "r²SCAN+rVV10": [6.2, 8.0, 9.3], "optB88-vdW": [8.2, 9.7, 10.7], "range": [2.9, 2.5, 2.1]}, "unbound_at_this_structure_or_too_weakly_bound_for_a_rate_in": ["RPBE"]}, "in_rev-vdW-DF2": {"bonded": "C to 1 Cu", "bonds_to_the_slab_Å": {"C1–Cu(s)": [2.38]}, "own_bonds_Å": {"C1–C3": 1.37, "C3–C5": 1.5, "C5–C8": 1.54, "C8–C11": 1.54, "C11–C14": 1.54, "C14–C17": 1.53, "C1–C20": 1.5, "C17–C20": 1.54}, "bader_charge_e": 0.02, "bader_charges_e": {"C1": -0.09, "C3": -0.09, "C5": 0.03, "C8": 0.05, "C11": 0.04, "C14": 0.04, "C17": 0.05, "C20": 0.04}, "work_function_eV": {"clean": 5.02, "with_it": 3.92}, "d_band_centre_of_the_bonded_atoms_when_clean_eV": -2.44, "largest_move_of_a_slab_atom_Å": 0.23, "wavenumbers_cm-1": "18 40 44 72 87 92 166 199 250 258 336 355 432 482 523 556 707 747 758 814 843 862 881 925 958 971 974 1004 1050 1078 1103 1110 1155 1200 1216 1220 1246 1262 1283 1297 1321 1325 1336 1345 1369 1413 1428 1433 1433 1443 1446 1549 2888 2907 2912 2916 2922 2929 2943 2949 2957 2958 2967 2970 2984 3004", "poses_and_their_eV_above_it_on_the_structures_mesh": [["C to 1 Cu", 0.0], ["no bond to the slab", 0.07], ["no bond to the slab", 0.19]], "structure_Å": "C1 0.00 0.00 2.48; H2 0.09 1.09 2.36; C3 -1.26 -0.54 2.53; H4 -2.11 0.14 2.43; C5 -1.57 -1.93 3.01; H6 -2.53 -2.26 2.55; H7 -0.81 -2.65 2.66; C8 -1.71 -2.04 4.54; H9 -2.19 -3.01 4.75; H10 -2.41 -1.27 4.90; C11 -0.40 -1.96 5.35; H12 -0.64 -2.27 6.38; H13 0.31 -2.71 4.97; C14 0.27 -0.57 5.40; H15 0.62 -0.37 6.43; H16 -0.49 0.21 5.20; C17 1.47 -0.37 4.47; H18 2.31 -1.00 4.82; H19 1.82 0.67 4.55; C20 1.22 -0.71 2.99; H21 2.12 -0.41 2.41; H22 1.12 -1.80 2.86; Cu(s) -0.61 -0.43 0.23"}, "run_times": ["a search for a fragment's poses with the learned potential PET-MAD (86 atoms): 502 s on 16 vCPUs (AMD EPYC).", "relaxations with a learned potential, and not DFT (86 atoms): 20 s on one shared H100.", "rev-vdW-DF2 relaxation of a slab, 6 runs (64 to 86 atoms): 33 to 359 s each on 16 vCPUs (AMD EPYC, Intel Xeon).", "rev-vdW-DF2 single point on a slab, with a search for lower electronic states, 4 runs (64 to 86 atoms): 22 to 748 s each on 16 vCPUs (AMD EPYC, Intel Xeon).", "r²SCAN+rVV10 single point on a slab, with a search for lower electronic states, 2 runs (64 to 86 atoms): 210 to 241 s each on 16 vCPUs (AMD EPYC).", "optB88-vdW single point on a slab, with a search for lower electronic states, 2 runs (64 to 86 atoms): 73 to 94 s each on 16 vCPUs (AMD EPYC, Intel Xeon).", "RPBE single point on a slab, with a search for lower electronic states, 2 runs (64 to 86 atoms): 50 to 169 s each on 16 vCPUs (AMD EPYC, Intel Xeon).", "rev-vdW-DF2 force constants of an adsorbate by finite differences in the DFT code, 4 runs (86 atoms): 776 to 1,611 s each on 16 vCPUs (AMD EPYC, Intel Xeon)."]}